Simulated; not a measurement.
{"formula": "Co3RuSb8", "space_group": "P2/m", "property": "relaxed structure and formation energy", "method": {"name": "r²SCAN", "program": "dft", "known_error": "On compounds other than oxides and halides in our tests, it missed measured formation enthalpies by 0.06 eV per atom and volumes by 1.6% on average. Its competing phases and elements may have used any of our builds. Put on one zero, their energies agreed within 0.13 meV per atom in nine of ten, but about one magnetic run in fifty ended in another state."}, "notes": ["A learned potential took the relaxation's first steps, and DFT finished it. No distortion of lower symmetry was looked for, except any that an order of spins or orbitals brings, so the crystal may be unstable against one.", "The values with spin–orbit coupling rest on a further run, with no atom moved. All the others leave it out.", "The hull is built from a list of measured and predicted phases of these elements, in the same method. Most of those were relaxed by a learned potential and then loosely by DFT, which in a few left the potential's cell as it was.", "In our tests the cohesive energies of 22 transition metals missed by 0.4 eV per atom on average, and a compound carries its elements' errors in proportion.", "The states at the Fermi level are averaged over about 0.1 eV.", "A label such as Co1 counts that element's sites, in the structure's order.", "Our list of phases has no other structure of this formula, so none was compared.", "r²SCAN puts the magnetic metals Cr, Fe and Co too low in energy beside many of their compounds, so one that has been made can seem unstable, most of all where that element is among its competing phases. In our tests, the formation energies of CoSb, Co₂P, Zr₂Co, HfCo₂, FeGe, FeSi and Cr₃Si lay about 0.1 to 0.2 eV per atom above measured ones, but those of Pt's alloys with Cr or Fe (CrPt₃, FePt, FePt₃ and Fe₃Pt) lay about as far below."], "structure": {"cell": {"a": 5.701, "b": 3.324, "c": 12.951, "beta": 90.1}, "sites": [["Co", "1a", 0, 0, 0], ["Co", "2n", 0.4975, 0.5, 0.7542], ["Ru", "1c", 0, 0, 0.5], ["Sb", "2m", 0.199, 0, 0.1771], ["Sb", "2m", 0.1991, 0, 0.6847], ["Sb", "2n", 0.3011, 0.5, 0.9307], ["Sb", "2n", 0.3178, 0.5, 0.4242]], "relaxed_in": "r²SCAN", "before_relaxation": {"source": "a calculated one, made by putting other elements into a structure from the Materials Project or the Crystallography Open Database and relaxing it with the learned potential PET-OMat", "space_group": "P2/m", "cell": {"a": 5.785, "b": 3.317, "c": 12.985, "beta": 90.11}, "sites": [["Co", "1a", 0, 0, 0], ["Co", "2n", 0.4977, 0.5, 0.7541], ["Ru", "1c", 0, 0, 0.5], ["Sb", "2m", 0.1977, 0, 0.177], ["Sb", "2m", 0.1992, 0, 0.6834], ["Sb", "2n", 0.3013, 0.5, 0.9299], ["Sb", "2n", 0.3174, 0.5, 0.4243]]}}, "values": {"formation_energy_eV_per_atom": -0.123, "energy_above_hull_meV_per_atom": 43, "cohesive_energy_eV_per_atom": 3.53, "band_gap_eV": 0.0, "states_at_fermi_level_per_eV_per_atom": 0.2, "unenhanced_sommerfeld_coefficient_mJ_per_K2_per_mol_of_atoms": 0.48, "density_g_per_cm3": 8.47, "volume_Å3_per_atom": 20.45, "magnetic_order": "none", "formation_energy_with_spin_orbit_eV_per_atom": -0.12, "band_gap_with_spin_orbit_eV": 0.0, "states_at_fermi_level_with_spin_orbit_per_eV_per_atom": 0.21, "dimensions_of_bonding": 3, "is_polar": false, "nearest_neighbours_Å": {"Co–Sb": 2.54, "Ru–Sb": 2.65}, "neighbours": {"Co1 and Co2": "6 Sb at 2.54 to 2.56 Å [octahedron, angles 81 to 99°]", "Ru": "6 Sb at 2.65 Å [octahedron, angles 78 to 102°]", "Sb1 and Sb3": "3 Co at 2.55 to 2.56 Å and 1 Sb at 2.89 Å", "Sb2": "2 Co at 2.54 Å, 1 Ru at 2.65 Å and 1 Sb at 2.89 Å", "Sb4": "1 Co at 2.54 Å, 2 Ru at 2.65 Å and 1 Sb at 2.85 Å"}, "shortest_distances_of_other_pairs_Å": {"Co–Co": 3.32, "Ru–Ru": 3.32}, "lowest_mixture_of_other_formulas": [{"formula": "CoSb3", "space_group": "Im-3", "share_of_atoms": 0.667, "formation_energy_eV_per_atom": -0.142, "structure_is_from": "the Materials Project"}, {"formula": "RuSb2", "space_group": "Pnnm", "share_of_atoms": 0.25, "formation_energy_eV_per_atom": -0.286, "structure_is_from": "the Materials Project"}, {"formula": "Co", "share_of_atoms": 0.083}], "energy_above_that_mixture_meV_per_atom": 43}, "notes_on_the_results": {"notes": ["The formation energy is relative to ferromagnetic fcc Co (lower in r²SCAN than its usual form), hcp Ru and rhombohedral Sb.", "No lower state came from starting with parallel or opposed spins."]}, "run_times": {"relaxation_and_ground_state": ["r²SCAN single point, 3 runs (12 atoms): from 35 s (140 k-points, light settings) to 80 s (40 k-points, spin-polarised) on 4 vCPUs (Intel Xeon), summing to 2.5 min.", "r²SCAN single point, 15 runs: from 8 s (12 atoms, 360 k-points) to 40 s (24 atoms, 64 k-points, spin-polarised, light settings) on 16 vCPUs (AMD EPYC), summing to 5.3 min.", "r²SCAN relaxation (12 atoms, 160 k-points, 6 steps): 16 s on 16 vCPUs (AMD EPYC).", "r²SCAN single point with band energies (12 atoms, 180 k-points, bands at 274 k-points): 19 s on 16 vCPUs (AMD EPYC).", "r²SCAN single point with density of states (12 atoms, 90 k-points, 720-point k-mesh for the density of states): 12 s on 16 vCPUs (AMD EPYC).", "r²SCAN+SOC single point with density of states (12 atoms, 90 k-points, 720-point k-mesh for the density of states): 53 s on 16 vCPUs (AMD EPYC).", "Together these used 2.0 vCPU-hours."]}}